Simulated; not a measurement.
{"formula": "CdInGaTe2Se2", "space_group": "C2", "property": "effective masses", "method": {"name": "r²SCAN+rVV10 without spin–orbit coupling or phonons, as the bare bands' conductivity masses, averaged over each edge's carriers at 300 K", "program": "The DFT code and BoltzTraP2 26.3.1", "known_error": "In our tests against HSE06 with spin–orbit coupling, r²SCAN's mean masses were 8% off for the electrons of 12 semiconductors and 13% off for the holes of nine, which were mostly too light."}, "notes": ["A carrier's mass is the harmonic mean over directions.", "The distance to the next band is the least at one k-point, among the states within 0.1 eV of the edge.", "Spin–orbit coupling on its heavy atoms can change the masses markedly.", "The remaining notes are on the crystal's structure and ground state.", "The gap in r²SCAN+rVV10 is typically 20 to 30% too narrow, by our tests.", "With spin–orbit coupling a gap in r²SCAN+rVV10 is usually too narrow, so it needn't be nearer the real one than the gap without."], "structure": {"cell": {"a": 8.503, "b": 11.364, "c": 6.105, "beta": 133.32}, "sites": [["Cd", "2a", 0, 0, 0], ["In", "2a", 0, 0.5025, 0], ["Ga", "2b", 0, 0.2641, 0.5], ["Te", "4c", 0.2312, 0.6512, 0.4984], ["Se", "4c", 0.2373, 0.3637, 0.9841]], "relaxed_in": "r²SCAN+rVV10", "starting_structure": "a calculated one from the Open Quantum Materials Database"}, "values": {"electron_mass_mₑ": 0.17, "electron_masses_by_direction_mₑ": {"at 18° from the normal to the ab plane": 0.14, "at 18° from a": 0.15, "along b": 0.25}, "electron_density_of_states_mass_mₑ": 0.17, "effective_density_of_conduction_states_at_300_K_per_cm3": 1.7e+18, "conduction_bottom_at": "Γ", "distance_to_the_next_conduction_band_eV": 1.09, "hole_mass_mₑ": 0.41, "hole_masses_by_direction_mₑ": {"at 2° from a": 0.18, "along b": 0.81, "at 2° from the normal to the ab plane": 2.8}, "hole_density_of_states_mass_mₑ": 0.68, "effective_density_of_valence_states_at_300_K_per_cm3": 1.4e+19, "valence_top_at": "Γ", "distance_to_the_next_valence_band_eV": 0.08}, "ground_state": {"method": "r²SCAN+rVV10", "program": "dft", "energy_above_hull_meV_per_atom": 25, "magnetic_order": "none"}, "run_times": {"this_property": ["r²SCAN+rVV10 single point with band energies, 2 runs (7 atoms, 48 k-points): 22 s (bands at 20 k-points) and 39 s (bands at 75 k-points) on 4 vCPUs (Intel Xeon).", "r²SCAN+rVV10 single point with band energies, 4 runs (7 atoms, 48 k-points): from 25 s (bands at 320 k-points) to 37 s (bands at 290 k-points) on 16 vCPUs (Intel Xeon), summing to 2.0 min.", "BoltzTraP2, band interpolation and Boltzmann transport (7 atoms, 4 bands, 611 irreducible k-points): 32 s on 4 vCPUs (AMD EPYC).", "Together these used 39 vCPU-minutes."]}}